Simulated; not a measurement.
{"formula": "Y6Ni2Pt", "space_group": "Immm", "property": "orbital make-up of the electronic states", "method": {"name": "r²SCAN, with Löwdin's projections of the states", "program": "our DFT code", "known_error": "In our tests on 61 crystals, our DFT code and VASP agreed within 0.05 eV on a centre and 1 point on a share nine times in ten, but another choice of orbitals often changes a share by 10 to 60% of itself, and typically moves a centre by 0.1 eV, or by 0.3 for an early metal's d and 0.7 for a metal's p."}, "notes": ["Our DFT code projects the states on free atoms' orbitals, made orthogonal by Löwdin's method, and our own script averages over energy, so counts and shares are approximate.", "A shell's centre is the mean energy of the middle 80% of its filled states, over all its element's atoms, and its marks are the means around their 10% and 90% points. Its count includes its share of the bonds, so a formally empty shell has one too.", "Energies are from the Fermi level, and states are counted down to −12 eV, or −17 for Y 4d. A shell may have gaps between its marks, so its centre is a mean and needn't be a level. Weight in a distant band can pull a mark far out, and the centre too.", "Densities of states are of both spins, and are converged to about 5%, except beside narrow peaks and in dips. Those at the Fermi level are averaged over about 0.1 eV, so beside a steep edge they take in its tail.", "The rest of the states lies in shells that aren't named, such as most elements' outer s, or in no orbital, as between the atoms. Most metals' empty p shells aren't projected on, so their neighbours' counts and shares take in part of that weight.", "The d shell of Y is wide enough to take in part of the neighbours' states, so its weight in the filled states and at the Fermi level can be too high.", "These states are calculated without spin–orbit coupling, which would split Pt 5d."], "values": {"filled_shells": {"Y 4d": {"electrons_per_atom": 2.1, "centre_eV": -1.64, "lower_mark_eV": -3.7, "upper_mark_eV": -0.3}, "Ni 3d": {"electrons_per_atom": 8.9, "centre_eV": -2.04, "lower_mark_eV": -2.8, "upper_mark_eV": -1.2}, "Pt 5d": {"electrons_per_atom": 8.9, "centre_eV": -3.47, "lower_mark_eV": -3.9, "upper_mark_eV": -2.6}}, "states_at_the_fermi_level_per_eV_per_atom": 0.73, "mean_states_per_eV_per_atom_in_ranges_from_the_fermi_level": {"−1.5 to 0 eV": 0.81, "−0.3 to 0 eV": 0.81, "0 to 0.3 eV": 0.88, "0 to 1.5 eV": 1.04}, "shares_at_the_fermi_level_percent": {"Y 4d": 71, "Ni 3d": 8, "Pt 5d": 2, "the rest": 19}, "states_at_the_fermi_level_per_eV_per_atom_of_its_element": {"Y 4d": 0.78, "Ni 3d": 0.26, "Pt 5d": 0.13}}, "structure": {"cell": {"a": 9.399, "b": 9.577, "c": 9.58}, "sites": [["Y", "8l", 0, 0.315, 0.2508], ["Y", "8m", 0.1898, 0, 0.17], ["Y", "8n", 0.2691, 0.3242, 0], ["Ni", "4g", 0, 0.1599, 0], ["Ni", "4i", 0, 0, 0.3832], ["Pt", "2b", 0, 0.5, 0.5], ["Pt", "2d", 0.5, 0, 0.5]], "relaxed_in": "r²SCAN", "starting_structure": "a calculated one from the Alexandria database"}, "ground_state": {"method": "r²SCAN", "program": "our DFT code", "energy_above_hull_meV_per_atom": 35, "magnetic_order": "none"}, "notes_on_the_results": {"notes": ["Within 1.5 eV of the Fermi level the density of states, per eV and atom and averaged over about 0.1 eV, is highest (1.81) at +1.15 eV. Within 1.5 eV of the Fermi level it is lowest (0.56) at −1.10 eV."]}, "run_times": {"this_property": ["Our DFT code, r²SCAN single point with density of states (18 atoms, 6×6×6 k-mesh, 10×10×10 k-mesh for the density of states): 94 s on 16 vCPUs (AMD EPYC)."]}}